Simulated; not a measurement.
{"formula": "Cs4Au2Cl", "space_group": "Fdd2", "property": "electric field gradients and quadrupole couplings", "method": {"name": "r²SCAN", "program": "dft", "known_error": "In our tests on 74 crystals, none a known magnet or with a U, 83 quadrupole couplings lay typically 10% from the measured ones, but small ones can be far off, and in four salts with nearly degenerate d orbitals Fe's Mössbauer splittings were mostly 1.6 to 3 times too large."}, "notes": ["The gradients are for atoms at rest. Vzz is the tensor's principal value of largest size. A coupling is the size of eQVzz/h, for the isotope's tabulated quadrupole moment Q (Stone, IAEA, INDC(NDS)-0833, 2021). A site's number counts its element's sites in the structure's order. The gradients are calculated with harder PAW data than usual, which can change the gradients at elements other than Au by about a tenth.", "Spin–orbit coupling is left out, which can move the gradients at and beside Au. In our tests it moved some heavy elements' by next to nothing, and Bi's in Bi₂Se₃ by over half.", "The gradients are those of the magnetic state, whose order, uneven filling of the orbitals or slight distortion can give a site a gradient or an asymmetry that the structure's symmetry forbids. Where it makes a site's atoms differ, the largest is given. An NQR line leaves out the hyperfine field of that order, which would split it.", "The remaining notes are on the crystal's structure and ground state.", "r²SCAN can give a metal moments that are too large, or that the real one lacks, and can choose the wrong order."], "caution": "Some of these results are doubtful; see the notes after them.", "structure": {"cell": {"a": 17.299, "b": 17.097, "c": 10.123}, "sites": [["Cs", "16b", 0.1221, 0.0766, 0], ["Cs", "16b", 0.1233, 0.3343, 0.7271], ["Au", "16b", 0.0072, 0.2512, 0.988], ["Cl", "8a", 0, 0, 0.2423]], "relaxed_in": "r²SCAN", "starting_structure": "a calculated one from the Alexandria database"}, "values": {"sites": {"Cs1": {"Vzz_1e21_V_per_m2": 5.26, "asymmetry": 0.61, "isotope": "133Cs", "quadrupole_coupling_size_MHz": 0.436, "highest_NQR_line_MHz": 0.09}, "Cs2": {"Vzz_1e21_V_per_m2": 4.26, "asymmetry": 0.85, "isotope": "133Cs", "quadrupole_coupling_size_MHz": 0.354, "highest_NQR_line_MHz": 0.07}, "Cl": {"Vzz_1e21_V_per_m2": -0.27, "asymmetry": 0.15, "isotope": "35Cl", "quadrupole_coupling_size_MHz": 0.53, "highest_NQR_line_MHz": 0.266}}}, "ground_state": {"method": "r²SCAN", "program": "dft", "energy_above_hull_meV_per_atom": 60, "magnetic_order": "ferromagnetic", "kind_of_order_is_decided_in_this_method": false}, "notes_on_the_results": {"notes": ["By Löwdin's projections, Au's d orbitals hold 9.83 electrons, and dxy + dx²−y² − (dxz + dyz)/2 − dz² is 0.00, with z along the axis of Vzz. These counts move charge from anions to cations, so they compare only between sites with like neighbours, and to about 0.03 electron. A positive imbalance makes Vzz more positive, but uneven p orbitals, which aren't counted, often outweigh it.", "At Cs1, Cs2 and Cl, a coarser mesh of k-points may change the gradient by up to a quarter, or by 0.04 × 10²¹ V/m² where it is small.", "Where the asymmetry is near 1, Vzz's sign and axis say little.", "The remaining notes are on the crystal's structure and ground state.", "The magnetic order is undecided, since a rougher run with opposed spins, which are slight within the atomic spheres, ended near or below parallel spins and wasn't followed up.", "Spin–orbit coupling takes the ground state's density of states at the Fermi level from 0.21 to 0.27 per eV per atom."]}, "run_times": {"this_property": ["r²SCAN single point with electric field gradients, 2 runs (14 atoms, spin-polarised, 800 eV cutoff): 9.2 min (5×5×5 k-mesh) and 14 min (256 k-points) on 16 vCPUs (Intel Xeon).", "r²SCAN single point (14 atoms, 5×5×5 k-mesh, spin-polarised): 3.6 min on 16 vCPUs (Intel Xeon).", "Together these used 7.1 vCPU-hours."]}}